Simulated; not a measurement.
{"formula": "LiAm2RuO6", "space_group": "P2_1/c", "property": "Mössbauer parameters", "of": {"nucleus": "99Ru"}, "method": {"name": "r²SCAN", "program": "dft", "known_error": "In our tests its isomer shifts missed 11 measured ones by 0.06 mm/s on average, of a range of 1.9."}, "notes": ["The parameters are for atoms at rest. Velocities are for the γ ray of 89.4 keV. The coupling is eQVzz, for the excited level's tabulated quadrupole moment Q of +231 mb (Stone, IAEA, INDC(NDS)-0833, 2021).", "The hyperfine field rests on the calculated magnetic order, leaves out its orbital and dipolar parts, which can be as large, and isn't given as a value. In our tests on two oxides, with parallel spins, it was 0.9 and 2.9 times the measured one.", "The isomer shift is against Ru metal, from the density at the nucleus by a straight line that is fitted to the measured shifts of 11 sites. Four of those are complex ions, which we calculated in salts of our own choice. We haven't compared this nucleus's calculated couplings with measured ones.", "Spin–orbit coupling is left out, which can move the gradients at and beside Am. In our tests it moved some heavy elements' by next to nothing, and Bi's in Bi₂Se₃ by over half.", "The gradients are those of the magnetic state, whose order, uneven filling of the orbitals or slight distortion can give a site a gradient or an asymmetry that the structure's symmetry forbids.", "The gradient at Ru depends on how its open d shell is filled, which spin–orbit coupling, left out here, can change. In our tests on four salts of Fe with nearly degenerate d orbitals, the splittings were mostly 1.6 to 3 times too large.", "Where the asymmetry is near 1, the signs and Vzz's axis say little.", "The remaining notes are on the crystal's structure and ground state.", "Nearly all the compounds of Am from which the hull is built are copies of like elements' compounds, so a missing competing phase is likelier than usual.", "A partly filled 5f shell has several states in r²SCAN, and a calculation can end in one that is up to 0.1 eV per atom above the lowest, with another gap and another ranking of the magnetic orders. In our tests against measurement, r²SCAN bound trivalent americium too weakly, by about 0.8 eV for each Am atom, and tetravalent by 0.4. So it can make americium divalent where it really isn't.", "The ground state's moments on americium are the spins alone, without the orbital moments that spin–orbit coupling brings. In trivalent americium, the usual kind, the orbital moment cancels the spin, so americium may really have no moment.", "r²SCAN puts the filled 5f levels of americium too high and the empty ones too low, so the real gap may be much wider than r²SCAN's, as it was by 1.5 to 2 eV in our tests of three dioxides.", "The magnetic orders were compared without spin–orbit coupling, which is strong on Ru, and can change which is lowest.", "r²SCAN can choose the wrong magnetic order, or give one to a crystal that really has none."], "values": {"sites": {"Ru": {"isomer_shift_mm_per_s": -0.06, "quadrupole_coupling_mm_per_s": -0.16, "Vzz_1e21_V_per_m2": -2.01, "asymmetry": 0.96, "Vzz_axis": "at 34° to its shortest bond (to O)", "contact_hyperfine_field_T": null}}}, "structure": {"cell": {"a": 5.37, "b": 5.781, "c": 9.214, "beta": 125.02}, "sites": [["Li", "2a", 0, 0, 0], ["Am", "4e", 0.2397, 0.0734, 0.7494], ["Ru", "2d", 0.5, 0, 0.5], ["O", "4e", 0.1455, 0.1732, 0.4544], ["O", "4e", 0.2804, 0.7044, 0.4496], ["O", "4e", 0.3489, 0.0334, 0.2496]], "relaxed_in": "r²SCAN", "starting_structure": "a guess, made by putting other elements into another crystal's structure, with its cell estimated from like compounds, by learned potentials and a fit to DFT's volumes"}, "ground_state": {"method": "r²SCAN", "program": "dft", "energy_above_hull_meV_per_atom": 25, "magnetic_order": "ferrimagnetic"}, "notes_on_the_results": {"notes": ["At Ru the calculation gives a contact hyperfine field of +41.2 T, counted as positive along the crystal's net spin moment.", "By Löwdin's projections, Ru's d orbitals hold 6.12 electrons, and dxy + dx²−y² − (dxz + dyz)/2 − dz² is −0.06, with z along the axis of Vzz. These counts move charge from anions to cations, so they compare only between sites with like neighbours, and to about 0.03 electron. A positive imbalance makes Vzz more positive, but uneven p orbitals, which aren't counted, often outweigh it."]}, "run_times": {"this_property": ["r²SCAN single point with electric field gradients, 2 runs (20 atoms, spin-polarised): 3.1 min (378 k-points) and 3.5 min (768 k-points) on 16 vCPUs (Intel Xeon).", "r²SCAN single point (20 atoms, 378 k-points, spin-polarised): 2.8 min on 16 vCPUs (Intel Xeon).", "Together these used 2.5 vCPU-hours."]}}